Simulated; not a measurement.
{"formula": "V2FePd6", "space_group": "Fmmm", "property": "plasma frequency and Fermi velocity", "method": {"name": "r²SCAN", "program": "The DFT code and BoltzTraP2 26.3.1", "known_error": "In our tests on 28 metals, its plasma frequencies missed the measured ones by 13% in the median and were mostly too high, most of all in the magnets Fe and FeSn, at 1.7 and 2.6 times the measured."}, "notes": ["BoltzTraP2 interpolated the bands from 14364 irreducible k-points. The sums over the Fermi surface are at 300 K, without spin–orbit coupling. The plasma frequency is Drude's, unscreened. All electrons are taken to have one mean free path λ, which isn't calculated. Correlations that make electrons heavier are left out.", "These are the figures of the magnetic order that is given, and can change much with that order.", "The remaining notes are on the crystal's structure and ground state.", "r²SCAN puts the magnetic metals Cr, Fe and Co too low in energy beside many of their compounds, so one that has been made can seem unstable, most of all where that element is among its competing phases.", "r²SCAN can give a metal moments that are too large, or that the real one lacks, and can choose the wrong order."], "structure": {"cell": {"a": 3.869, "b": 11.497, "c": 11.654}, "sites": [["V", "8i", 0, 0, 0.34], ["Fe", "4a", 0, 0, 0], ["Pd", "8h", 0, 0.3387, 0], ["Pd", "16m", 0, 0.1583, 0.1675]], "relaxed_in": "r²SCAN", "starting_structure": "a calculated one from the Alexandria database"}, "values": {"plasma_frequency_eV": 3.38, "rms_fermi_velocity_1e5_m_per_s": 3.44, "resistivity_times_mean_free_path_1e-16_ohm_m2": 17.2, "lowest_plasma_frequency_eV": 2.42, "highest_plasma_frequency_eV": 4.14, "resistivity_times_mean_free_path_along_best_axis_1e-16_ohm_m2": 12.5, "resistivity_times_mean_free_path_along_worst_axis_1e-16_ohm_m2": 24.8}, "ground_state": {"method": "r²SCAN", "program": "dft", "energy_above_hull_meV_per_atom": 1, "magnetic_order": "antiferromagnetic"}, "notes_on_the_results": {"notes": ["The plasma frequency is 4.14 eV along a, 3.36 along c and 2.42 along b, with a root mean square of 3.38. On their own k-mesh, these sums have 0.53 states per eV and atom at the Fermi level.", "The resistivity times λ is 12.5 × 10⁻¹⁶ Ω m² along a, 18.4 along c and 24.8 along b, with a harmonic mean of 17.2."]}, "run_times": {"this_property": ["r²SCAN single point with band energies, 104 runs (18 atoms, 324 k-points, spin-polarised): from 31 s (bands at 66 k-points) to 2.1 min (bands at 282 k-points) on 16 vCPUs, summing to 2.3 h.", "BoltzTraP2, band interpolation and Boltzmann transport, 5 runs (18 atoms, 24 bands): from 8 s (66 irreducible k-points) to 68 s (2,502 irreducible k-points) on 4 vCPUs (AMD EPYC), summing to 1.9 min.", "BoltzTraP2, band interpolation and Boltzmann transport, 2 runs (18 atoms, 24 bands): 3.2 min (6,825 irreducible k-points) and 13 min (14,364 irreducible k-points) on 32 vCPUs.", "Together these used 45 vCPU-hours."]}}